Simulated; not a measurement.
{"formula": "YPt2Si", "space_group": "Cmcm", "property": "relaxed structure and formation energy", "method": {"name": "r²SCAN", "program": "our DFT code", "known_error": "On alloys and other crystals with few anions or none in our tests, it missed measured formation enthalpies by 0.05 eV per atom and volumes by 1.5% on average. Its competing phases and elements may have used any of our builds. Put on one zero, their energies agreed within 0.13 meV per atom in nine of ten, but about one magnetic run in fifty ended in another state."}, "notes": ["A learned potential took the relaxation's first steps, and DFT finished it. No distortion of lower symmetry was looked for, except any that an order of spins or orbitals brings, so the crystal may be unstable against one.", "The values with spin–orbit coupling rest on a further run, with no atom moved. All the others leave it out. In our tests on six compounds, our DFT code and VASP differed by 0.01 eV per atom on average in the coupling's effect on the formation energy.", "The hull is built from a list of measured and predicted phases of these elements, in the same method. Most of those were relaxed by a learned potential and then loosely by DFT, which in a few left the potential's cell as it was.", "In our tests the cohesive energies of 22 transition metals missed by 0.4 eV per atom on average, and a compound carries its elements' errors in proportion.", "The states at the Fermi level are averaged over about 0.1 eV.", "The formation energy is relative to hcp Y (ferromagnetic in r²SCAN, unlike the real metal; the moments lower that metal by about 40 meV per Y atom), fcc Pt and diamond Si."], "values": {"formation_energy_eV_per_atom": -1.226, "energy_above_hull_meV_per_atom": 18, "cohesive_energy_eV_per_atom": 6.26, "band_gap_eV": 0.0, "states_at_fermi_level_per_eV_per_atom": 0.29, "unenhanced_sommerfeld_coefficient_mJ_per_K2_per_mol_of_atoms": 0.69, "density_g_per_cm3": 12.15, "volume_Å3_per_atom": 17.32, "magnetic_order": "none", "formation_energy_with_spin_orbit_eV_per_atom": -1.203, "band_gap_with_spin_orbit_eV": 0.0, "states_at_fermi_level_with_spin_orbit_per_eV_per_atom": 0.28, "dimensions_of_bonding": 3, "is_polar": false, "nearest_neighbours_Å": {"Pt–Si": 2.47, "Y–Si": 2.87}, "neighbours": {"Y": "3 Si (1 at 2.87 and 2 at 2.93 Å), 10 Pt (4 at 3.02, 4 at 3.13 and 2 at 3.37 Å) and 2 Y at 3.68 Å", "Pt": "3 Si (1 at 2.47 and 2 at 2.55 Å), 4 Pt (1 at 2.82, 2 at 2.96 and 1 at 3.03 Å) and 5 Y (2 at 3.02, 2 at 3.13 and 1 at 3.37 Å)", "Si": "6 Pt (2 at 2.47 and 4 at 2.55 Å) and 3 Y (1 at 2.87 and 2 at 2.93 Å)"}, "shortest_distances_of_other_pairs_Å": {"Si–Si": 3.88}, "lowest_mixture_of_other_formulas": [{"formula": "Y2Pt3Si2", "space_group": "Pbam", "share_of_atoms": 0.583, "formation_energy_eV_per_atom": -1.297, "structure_is_by_analogy": true}, {"formula": "YPt3Si", "space_group": "P4mm", "share_of_atoms": 0.417, "formation_energy_eV_per_atom": -1.163, "structure_is_by_analogy": true}], "energy_above_that_mixture_meV_per_atom": 15}, "structure": {"cell": {"a": 3.879, "b": 10.139, "c": 7.048}, "sites": [["Y", "4c", 0, 0.053, 0.25], ["Pt", "8f", 0, 0.3549, 0.0501], ["Si", "4c", 0, 0.7702, 0.25]], "relaxed_in": "r²SCAN", "before_relaxation": {"source": "a calculated one from the Alexandria database", "space_group": "Cmcm", "cell": {"a": 3.903, "b": 10.157, "c": 7.099}, "sites": [["Y", "4c", 0, 0.0532, 0.25], ["Pt", "8f", 0, 0.3559, 0.0504], ["Si", "4c", 0, 0.7701, 0.25]]}}, "notes_on_the_results": {"notes": ["The crystal lies 18 meV per atom above another structure of this formula, one from the Materials Project in space group Pnma. That structure has a formation energy of −1.244 eV per atom and 17.4 Å³ per atom, and is listed with 16 atoms in its primitive cell. On its own mesh of k-points, that structure's gap is zero in r²SCAN. The Materials Project or the COD lists a sample in that space group.", "The relaxed crystal is itself among the listed phases, one built by analogy with a form of ScPt₂Si.", "No lower state came from starting with parallel spins."]}, "run_times": {"relaxation_and_ground_state": ["The learned potential PET-MAD, first guess at the structure, which DFT may not use (8 atoms): 9 s on 4 vCPUs (AMD EPYC).", "Our DFT code, r²SCAN single point, 5 runs (8 atoms): from 10 s (72 k-points, spin-polarised) to 24 s (750 k-points) on 4 vCPUs (AMD EPYC), summing to 75 s.", "Our DFT code, r²SCAN relaxation, 2 runs (8 atoms): 8 s (300 k-points, 6 steps) and 12 s (750 k-points, 4 steps) on 16 vCPUs (AMD EPYC).", "Our DFT code, r²SCAN single point with band energies (8 atoms, 320 k-points, bands at 286 k-points): 7 s on 16 vCPUs (AMD EPYC).", "Our DFT code, r²SCAN single point with density of states (8 atoms, 144 k-points, 1,152-point k-mesh for the density of states): 15 s on 4 vCPUs (AMD EPYC).", "Our DFT code, r²SCAN+SOC single point with density of states (8 atoms, 144 k-points, 1,152-point k-mesh for the density of states): 18 s on 16 vCPUs (AMD EPYC).", "Together these used 19 vCPU-minutes."]}}